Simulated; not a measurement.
{"material": "amorphous Hf₆₇Zr₂₅Zn₈ oxide", "nominal_atomic_percent": {"Hf": 22.95, "O": 65.75, "Zn": 2.74, "Zr": 8.56}, "how_its_cells_were_made": "The learned potential PET-MAD-S 1.6 cooled 6 melts of about 100 atoms (starting temperature 4100 to 4500 K) at 90 to 99 K/ps, with its pressure corrected to DFT's, to 45% of their starting temperature, and then to 300 K in a few ps. VASP, in r²SCAN+rVV10 without spin, then relaxed each glass's atoms and volume at 0 K. Springs kept the hot anions from pairing. So fast a quench leaves more disorder than a real glass has, and the composition may really crystallise or unmix.", "cell": "Number 4 of 6. One cell's values scatter about the glass's.", "atoms_in_the_cell": {"Hf": 23, "O": 65, "Zn": 3, "Zr": 8}, "structure": {"method": "A learned potential's quench, last relaxed in r²SCAN+rVV10 by our DFT code.", "cubic_cell_side_angstrom": 10.69, "positions_angstrom": {"Hf": [[5.69, 9.84, 4.82], [7.09, 1.74, 0.36], [1.27, 0.51, 2.91], [10.58, 8.59, 8.3], [3.82, 1.95, 4.38], [7.25, 7.02, 2.94], [10.46, 8.28, 3.11], [10.5, 2.82, 0.19], [7.04, 5.39, 10.69], [7.88, 7.45, 6.27], [4.98, 9.98, 1.32], [2.75, 7.42, 3.63], [2.74, 5.2, 9.81], [2.46, 4.18, 6.29], [5.08, 9.06, 8.55], [1.83, 0.7, 8.25], [7.97, 3.12, 8.31], [10.16, 6.09, 0.38], [8.09, 8.98, 0.42], [9.11, 4.13, 2.95], [0.28, 6.37, 5.51], [2.06, 8.77, 0.56], [2.51, 8.65, 6.5]], "O": [[5.91, 5.91, 1.81], [3.33, 5.55, 2.74], [8.17, 7.08, 10.43], [1.17, 7.34, 7.23], [6.62, 1.62, 8.99], [0.59, 4.59, 6.8], [0.97, 9.93, 7.09], [9.3, 9.71, 9.62], [1.15, 1.66, 9.88], [6.51, 5.73, 6.24], [6.3, 8.41, 1.46], [5.18, 0.95, 5.5], [10.14, 10.3, 2.66], [8.72, 3.92, 6.65], [9.41, 6.46, 6.95], [3.77, 8.26, 2.05], [8.86, 1.88, 9.87], [8.96, 1.46, 7.23], [7.58, 10.46, 4.49], [3.56, 1.62, 9.02], [6.67, 9.76, 9.84], [0.91, 4.43, 9.92], [6.51, 7.68, 7.88], [9.31, 7.4, 4.62], [8.52, 5.62, 1.64], [10.38, 4.44, 4.46], [2.8, 0.0, 1.22], [1.19, 8.26, 4.9], [10.49, 1.51, 4.21], [6.2, 10.29, 7.27], [3.74, 2.4, 2.37], [8.6, 8.29, 2.29], [8.93, 2.46, 1.7], [1.17, 2.08, 1.61], [3.95, 7.61, 7.69], [6.73, 4.68, 8.82], [3.89, 8.56, 4.95], [2.48, 0.52, 4.41], [0.06, 4.44, 1.63], [1.16, 2.12, 6.99], [1.61, 9.08, 2.63], [6.32, 2.97, 6.97], [2.25, 3.37, 4.45], [9.04, 4.45, 9.88], [7.55, 0.17, 1.52], [5.01, 10.63, 3.18], [4.07, 9.05, 10.31], [8.83, 9.08, 7.16], [3.75, 2.65, 6.4], [5.13, 1.13, 0.5], [6.62, 7.94, 4.62], [0.07, 7.89, 1.04], [0.83, 6.49, 3.27], [5.3, 3.6, 4.08], [2.46, 6.82, 0.11], [2.47, 5.98, 5.33], [8.2, 2.7, 4.25], [10.59, 6.86, 9.32], [3.51, 4.92, 7.96], [1.32, 9.54, 9.55], [3.59, 3.92, 0.32], [3.58, 10.24, 7.55], [5.15, 6.16, 9.95], [6.48, 3.58, 0.92], [7.67, 5.26, 3.92]], "Zn": [[10.2, 5.24, 8.29], [4.64, 7.15, 0.8], [1.52, 4.55, 3.07]], "Zr": [[6.91, 3.93, 5.3], [4.7, 4.21, 2.2], [8.05, 10.65, 8.26], [5.02, 1.48, 7.5], [10.25, 2.68, 5.88], [8.64, 0.84, 3.3], [3.06, 1.86, 0.39], [5.35, 5.97, 7.87]]}}, "density": {"method": "The volume that VASP's r²SCAN+rVV10 gave after the learned potential's quench.", "known_error": "It was 4% from the measured density (root mean square) in 45 oxide glasses and dense films.", "g_per_cm3": 8.25}, "thermal_conductivity": {"method": "Calculated by the harmonic theory of Allen and Feldman, in r²SCAN+rVV10 without spin, by our plane-wave PAW DFT code. That relaxed the cell's atoms again at its volume, to 0.003 eV/Å, and found its force constants by perturbation theory, at 500 eV and Γ. They were interpolated to 4×4×4 wavevectors, with the long-ranged forces of the Born charges. A mode's diffusivity sums its couplings to the others by the heat flux, and we gave that sum's delta function a Gaussian's standard deviation of 1.1 meV, which is four spacings of the lower half of the modes. The modes have Bose–Einstein statistics, and the structure is frozen at every temperature. Anharmonicity, the long free paths of sound waves, any electrons' heat and a film's interfaces are left out.", "known_error": "It usually reads low, and it failed its check on films. For about 55 bulk oxide glasses at room temperature, it gave a median 0.8 of the measured value, and 0.65 to 1.1 for eight in ten. About a quarter of those were measured as diffusivities, which we multiplied by our own heat capacities. For 19 oxide and nitride films the median was 0.8 too, but that range was 0.5 to 1.6, and it predicted the changes between one laboratory's films no better than assuming none. In–Zn and In–Ga–Zn oxides read 0.45 to 0.75, and no oxide of Hf or Zr could be checked. Other temperatures are nearly unchecked, and the cold values can be much lower still, as Si₃N₄'s was at 100 K.", "at_300_k_w_per_m_k": 0.899, "along_x_y_and_z_at_300_k_w_per_m_k": [0.918, 0.893, 0.885], "by_temperature_w_per_m_k": {"100 K": 0.446, "150 K": 0.617, "200 K": 0.744, "250 K": 0.834, "300 K": 0.899, "400 K": 0.979, "500 K": 1.02, "600 K": 1.05}}, "dielectric_response": {"method": "Perturbation theory in r²SCAN+rVV10 by our DFT code, on a shifted 2×2×2 mesh, with the ions' part from the harmonic modes at Γ. One soft mode can dominate that part in a cell.", "known_error": "These weren't themselves checked against measurements. In 356 oxide cells both constants were a median 2% above those of a method in VASP, whose static constant erred by about 25% against measured oxides. That one was 1.6 to 1.8 times too high for five of nine films with much La or Zr, and only 0.4 to 0.6 of the four highest measured constants, those of Nb₂O₅, SrTa₂O₆, LaLuO₃ and a bismuth borate.", "electronic_dielectric_constant": 4.45, "static_dielectric_constant": 26.4, "mean_born_charges_e": {"Hf": 4.96, "O": -2.5, "Zn": 2.31, "Zr": 5.23}}, "run_times": ["r²SCAN+rVV10 relaxation, perturbation theory with a field and Allen–Feldman sums in our DFT code (99 atoms): 852 s on 16 vCPUs (AMD EPYC)."]}